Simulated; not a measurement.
{"formula": "Fe2Pd3Au", "space_group": "P4/mmm", "property": "relaxed structure and formation energy", "method": {"name": "r²SCAN", "program": "dft", "known_error": "On magnetic metals in our tests, it missed measured formation enthalpies by 0.08 eV per atom and volumes by 2% on average. Its competing phases and elements may have used any of our builds. Put on one zero, their energies agreed within 0.13 meV per atom in nine of ten, but about one magnetic run in fifty ended in another state."}, "notes": ["A learned potential took the relaxation's first steps, and DFT finished it. No distortion of lower symmetry was looked for, except any that an order of spins or orbitals brings, so the crystal may be unstable against one.", "The values with spin–orbit coupling rest on a further run, with no atom moved and the spins started along c. All the others leave it out.", "The hull is built from a list of measured and predicted phases of these elements, in the same method. Most of those were relaxed by a learned potential and then loosely by DFT, which in a few left the potential's cell as it was.", "In our tests the cohesive energies of 22 transition metals missed by 0.4 eV per atom on average, and a compound carries its elements' errors in proportion.", "The states at the Fermi level are averaged over about 0.1 eV.", "A label such as Pd1 counts that element's sites, in the structure's order.", "The formation energy is relative to ferromagnetic bcc Fe, fcc Pd (ferromagnetic in r²SCAN, unlike the real metal; the moments lower that metal by about 10 meV per Pd atom) and fcc Au.", "Our list of phases has no other structure of this formula, so none was compared.", "r²SCAN puts the magnetic metals Cr, Fe and Co too low in energy beside many of their compounds, so one that has been made can seem unstable, most of all where that element is among its competing phases. In our tests, the formation energies of CoSb, Co₂P, Zr₂Co, HfCo₂, FeGe, FeSi and Cr₃Si lay about 0.1 to 0.2 eV per atom above measured ones, but those of Pt's alloys with Cr or Fe (CrPt₃, FePt, FePt₃ and Fe₃Pt) lay about as far below.", "r²SCAN can give a metal moments that are too large, or that the real one lacks, and can choose the wrong order."], "values": {"formation_energy_eV_per_atom": -0.13, "energy_above_hull_meV_per_atom": 18, "cohesive_energy_eV_per_atom": 4.31, "band_gap_eV": 0.0, "states_at_fermi_level_per_eV_per_atom": 0.7, "unenhanced_sommerfeld_coefficient_mJ_per_K2_per_mol_of_atoms": 1.65, "density_g_per_cm3": 11.93, "volume_Å3_per_atom": 14.56, "magnetic_order": "ferromagnetic", "kind_of_order_is_decided_in_this_method": true, "net_moment_μB_per_formula_unit": 7.28, "formation_energy_with_spin_orbit_eV_per_atom": -0.131, "band_gap_with_spin_orbit_eV": 0.0, "states_at_fermi_level_with_spin_orbit_per_eV_per_atom": 0.7, "dimensions_of_bonding": 3, "is_polar": false, "nearest_neighbours_Å": {"Fe–Pd": 2.63, "Au–Au": 2.76}, "neighbours": {"Fe": "8 Pd (4 at 2.63 and 4 at 2.67 Å) and 4 Fe at 2.76 Å [cuboctahedron]", "Pd1": "8 Fe at 2.67 Å and 4 Pd at 2.76 Å [cuboctahedron]", "Pd2": "4 Fe at 2.63 Å, 4 Pd at 2.76 Å and 4 Au at 2.89 Å [cuboctahedron]", "Au": "4 Au at 2.76 Å and 8 Pd at 2.89 Å [cuboctahedron]"}, "shortest_distances_of_other_pairs_Å": {"Fe–Au": 3.9}, "lowest_mixture_of_other_formulas": [{"formula": "FePd2Au", "space_group": "P4/mmm", "share_of_atoms": 0.667, "formation_energy_eV_per_atom": -0.16, "structure_is_from": "OQMD"}, {"formula": "FePd2", "space_group": "I4/mmm", "share_of_atoms": 0.2, "formation_energy_eV_per_atom": -0.161, "structure_is_from": "Alexandria"}, {"formula": "Fe3Pd", "space_group": "P4/nmm", "share_of_atoms": 0.133, "formation_energy_eV_per_atom": -0.07, "structure_is_from": "our own calculations"}], "energy_above_that_mixture_meV_per_atom": 18}, "structure": {"cell": {"a": 2.763, "c": 11.444}, "sites": [["Fe", "2g", 0, 0, 0.1596], ["Pd", "1c", 0.5, 0.5, 0], ["Pd", "2h", 0.5, 0.5, 0.3135], ["Au", "1b", 0, 0, 0.5]], "relaxed_in": "r²SCAN", "before_relaxation": {"source": "a calculated one from the Alexandria database", "space_group": "P4/mmm", "cell": {"a": 2.78, "c": 11.536}, "sites": [["Fe", "2g", 0, 0, 0.1591], ["Pd", "1c", 0.5, 0.5, 0], ["Pd", "2h", 0.5, 0.5, 0.3129], ["Au", "1b", 0, 0, 0.5]]}}, "run_times": {"relaxation_and_ground_state": ["The learned potential PET-OMat, first guess at the structure, which DFT may not use (6 atoms): 10 s on 4 vCPUs (AMD EPYC).", "r²SCAN single point, 18 runs: from 9 s (6 atoms, 507 k-points, light settings) to 39 s (12 atoms, 200 k-points, spin-polarised, light settings) on 4 vCPUs (Intel Xeon), summing to 6.7 min.", "r²SCAN single point, 4 runs (spin-polarised): from 15 s (12 atoms, 576 k-points) to 33 s (24 atoms, 128 k-points, light settings) on 16 vCPUs (AMD EPYC), summing to 87 s.", "r²SCAN relaxation, 6 runs (spin-polarised): from 10 s (12 atoms, 243 k-points, 2 steps) to 21 s (12 atoms, 256 k-points, 6 steps) on 16 vCPUs, summing to 92 s.", "r²SCAN single point, 2 runs (12 atoms, spin-polarised, light settings): 37 s (200 k-points) and 84 s (196 k-points) on 4 vCPUs (Intel Xeon).", "r²SCAN single point with band energies (6 atoms, 1,296 k-points, bands at 241 k-points, spin-polarised): 18 s on 16 vCPUs (AMD EPYC).", "r²SCAN single point with density of states (6 atoms, 363 k-points, 2,904-point k-mesh for the density of states, spin-polarised): 8 s on 16 vCPUs (AMD EPYC).", "r²SCAN+SOC single point with density of states (6 atoms, 363 k-points, 2,904-point k-mesh for the density of states): 25 s on 16 vCPUs (AMD EPYC).", "Together these used 97 vCPU-minutes."]}}